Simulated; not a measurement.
{"formula": "KAg2F4", "space_group": "C2/c", "property": "magnetic ordering temperature, exchange couplings and magnons", "method": {"name": "r²SCAN fit to collinear orders' energies, with a classical Monte Carlo", "program": "The DFT code and UppASD 6.0.2", "known_error": "Our tests had too few crystals with such spins to give its error."}, "notes": ["These values belong to the calculated collinear order, which may well not be the real one, and another order would have others.", "The couplings are from the energies of collinear orders, with the relaxed crystal held. 19 runs were made, in cells of up to 56 atoms. The k-meshes have 24 to 48 points.", "The model leaves out anisotropy, which can hold a collinear order against a small gain.", "The Curie–Weiss temperature is much rougher than an ordering temperature, and can have the wrong sign where couplings compete.", "A coupling's neighbours are the number of such pairs that an atom of its first site has, on average.", "With the same couplings, quantum spins S would have mean-field and Curie–Weiss temperatures (S + 1)/S times as large as these classical ones.", "An element's sites are numbered as they come in the structure.", "The remaining notes are on the crystal's structure and ground state.", "r²SCAN can choose the wrong magnetic order, or give one to a crystal that really has none."], "caution": "The crystal's structure or ground state is in some doubt; see the notes after the results.", "values": {"neel_temperature_K": null, "mean_field_temperature_K": null, "curie_weiss_temperature_K": -31, "model_keeps_the_order": false, "magnon_bandwidth_meV": null, "mean_spins_with_what_they_induce_μB": {"Ag2": 1.0}, "chief_couplings": [{"pair": "Ag2–Ag2", "distance_Å": 3.28, "neighbours": 2, "spins": "half opposed", "J_meV": -1.54}, {"pair": "Ag2–Ag2", "distance_Å": 6.06, "neighbours": 2, "spins": "opposed", "J_meV": -0.05}, {"pair": "Ag2–Ag2", "distance_Å": 6.48, "neighbours": 4, "spins": "half opposed", "J_meV": -0.17}, {"pair": "Ag2–Ag2", "distance_Å": 6.56, "neighbours": 2, "spins": "opposed", "J_meV": -0.07}, {"pair": "Ag2–Ag2", "distance_Å": 6.96, "neighbours": 2, "spins": "half opposed", "J_meV": -0.69}, {"pair": "Ag2–Ag2", "distance_Å": 7.23, "neighbours": 2, "spins": "parallel", "J_meV": -0.28}, {"pair": "Ag2–Ag2", "distance_Å": 7.29, "neighbours": 2, "spins": "opposed", "J_meV": -1.02}]}, "structure": {"cell": {"a": 8.832, "b": 11.459, "c": 6.061, "beta": 132.05}, "sites": [["K", "4e", 0, 0.3794, 0.25], ["Ag", "4a", 0, 0, 0], ["Ag", "4c", 0.25, 0.25, 0], ["F", "8f", 0.1315, 0.1837, 0.5911], ["F", "8f", 0.2038, 0.4203, 0.8367]], "relaxed_in": "r²SCAN", "starting_structure": "a calculated one from the Alexandria database"}, "ground_state": {"method": "r²SCAN", "program": "dft", "energy_above_hull_meV_per_atom": 26, "magnetic_order": "antiferromagnetic", "kind_of_order_is_decided_in_this_method": false}, "notes_on_the_results": {"notes": ["They are fitted to E = −Σ J e·e over pairs of unit vectors, so a positive J favours parallel spins. There are 10 couplings, out to 7.3 Å, which take in those of longer bonds. Of the couplings, 3 are too small to tell from none, and taken as none. The fit misses the energies by 0.04 meV per spin, where those energies span 7.1 meV per spin. Divalent silver is like divalent copper, for which KCuF₃ came out over four times too warm, and it has hardly been tested here. One of the orders lies 2.2 meV per spin below the calculated order.", "All of one atom's couplings add up to: Ag2 +1.71 meV. In such a sum each counts as positive where it favours this order. In the model, parallel spins lie 4.9 meV per spin above this order, with the structure held.", "Cooled in UppASD, the model ends in another collinear order, 2.2 meV per spin below this order. That gain is 72.1% of the cooled state's energy. In that state the Ag2–Ag2 pairs at 3.28 Å that are parallel in this order have a mean cosine of −1.00, and the Ag2–Ag2 pairs at 6.96 Å that are parallel in this order have a mean cosine of −1.00.", "In a classical Monte Carlo (UppASD) the cooled state orders at 17 K, against 24 K in mean field. Since that state isn't the collinear order that was calculated, neither of its temperatures is given as a value.", "The remaining notes are on the crystal's structure and ground state.", "The crystal's relaxation began in space group I4_1/a with 14 atoms in the primitive cell, and didn't keep that symmetry.", "Another structure of this formula, one built by analogy in space group P2_1/m, lies 10 meV per atom below the crystal.", "Against the structure on which the magnetic orders were first compared, the lowest one's relaxation strains the crystal by up to 4.1% and shifts atoms by up to 0.09 Å.", "Without a U, the gap in r²SCAN of a compound with moments on an open d shell can be several times too narrow."]}, "run_times": {"this_property": ["r²SCAN single point, 19 runs (spin-polarised): from 25 s (28 atoms, 48 k-points) to 2.3 min (56 atoms, 24 k-points) on 16 vCPUs, summing to 20 min.", "UppASD, classical Heisenberg Monte Carlo temperature scan with the model's ground state (4 spins and 32 couplings per cell, supercells of some thousands of spins): 23 s on 16 vCPUs (Intel Xeon).", "Together these used 5.5 vCPU-hours."]}}